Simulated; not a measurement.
{"formula": "V3Si", "space_group": "Pm-3n", "property": "the elastic constants, and the bulk, shear and Young's moduli", "method": {"name": "small strains, starting from the crystal as relaxed in optB88-vdW", "program": "VASP 6.6.1", "run_in": "optB88-vdW", "as_run": ["VASP strained the relaxed crystal, in optB88-vdW."], "in_general": "The cell is strained slightly along each independent direction, its atoms are relaxed, and the elastic constants are read from the stresses, in the ground state's own method and magnetic order. The moduli are Hill's means for a dense polycrystal at 0 K. They say how a perfect crystal gives at first, and nothing of when it yields or breaks. Our DFT code, VASP or ABINIT gives the forces and stresses, and our own scripts fit the constants to them. Outside our DFT code they also relax the atoms, and they correct VASP's stress for its cutoff."}, "notes": ["VASP strained the relaxed crystal, in optB88-vdW."], "structure": {"cell": {"a": 4.694}, "sites": [["V", "6c", 0.25, 0, 0.5], ["Si", "2a", 0, 0, 0]], "relaxed_in": "optB88-vdW", "starting_structure": "a measured one from the Crystallography Open Database"}, "values": {"bulk_modulus_in_GPa": 197, "shear_modulus_in_GPa": 40, "Young's_modulus_in_GPa": 112}, "notes_on_the_results": {"notes": ["Elastic constants in GPa (atoms relaxed under strains of about 2%): C₁₁ = 226, C₁₂ = 183, C₄₄ = 60.7.", "A polycrystal, by Hill's mean: bulk modulus 197 GPa, shear modulus 40.0 GPa, Young's modulus 112 GPa, Poisson's ratio 0.40."]}, "run_times": {"this_calculation": ["The learned potential PET-OMat, finite-difference Hessian to precondition DFT's relaxation, 2 runs (8 atoms): 14 to 15 s each on 4 vCPUs (Intel Xeon).", "VASP, optB88-vdW relaxation in a fixed cell for the elastic constants, 2 runs (8 atoms, 15×15×15 k-mesh): 27 min (6 steps) and 28 min (5 steps) on 16 vCPUs.", "Together these used 15 vCPU-hours."]}}